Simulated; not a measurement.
{"formula": "LiYF4", "space_group": "I4_1/a", "property": "each d shell's own U and V, and the gap and moments with them", "method": {"name": "linear response for U and V, starting from the crystal as relaxed in r²SCAN", "program": "dft", "settings": {"element": "Y"}, "run_in": "PBEsol+U+V", "as_run": ["The DFT code calculated U and V by linear response in PBEsol, without spin and with no atom moved, and repeated that until they were self-consistent."], "by_quantity": ["band gap: PBEsol with its own U and V"], "in_general": "U, the repulsion within a d shell, and V, that with the ligands' p shells, come from their occupations' response to shifted levels, self-consistently in PBEsol, on the ground state's structure and magnetic order. A U belongs to its functional and orbitals, here the 2+ ions'. Gaps missed measured ones by 0.7 eV on average. A 3d oxide's valence top can be falsely O p, as in LiCoO₂. The DFT code calculates the states, their responses and each U and V. Our own scripts take means, gaps and orbitals' shares from its outputs, and the middle of any V that it gives only as a range.", "caveats": ["U and V are calculated, but the orbitals on which they act were chosen here partly for giving gaps nearer to some measured ones, perhaps including this crystal's."]}, "notes": ["The DFT code calculated U and V by linear response in PBEsol, without spin and with no atom moved, and repeated that until they were self-consistent."], "structure": {"origin_choice": 2, "cell": {"a": 5.158, "c": 10.728}, "sites": [["Li", "4a", 0, 0.25, 0.125], ["Y", "4b", 0, 0.25, 0.625], ["F", "16f", 0.1636, 0.0306, 0.7941]], "relaxed_in": "r²SCAN", "starting_structure": "a measured one from the Crystallography Open Database"}, "values": {"mean_U_by_linear_response_in_eV": 2.61, "mean_V_to_the_ligands_by_linear_response_in_eV": 0.91, "band_gap_by_PBEsol+U+V_in_eV": 7.96, "largest_moment_of_an_atom_by_PBEsol+U+V_in_μB": 0, "d_share_of_the_valence-band_top_by_PBEsol+U+V_in_%": 1}, "notes_on_the_results": {"notes": ["U: Y 2.61 eV. V: Y–F 0.95 eV at 2.25 Å and 0.86 eV at 2.30 Å.", "Raising the d levels of one Y atom drives electrons out of its shell at 0.139 per eV with the potential held, and at 0.102 once the other electrons have responded. U is roughly the difference of those two rates' reciprocals.", "Occupations of the natural d orbitals, out of 1: Y, 1.11 electrons, 0.13 × 3, 0.10, 0.07 of each spin.", "Band gap: U and V give 7.96 eV, the same U alone gives 7.89 eV, and plain PBEsol gives 7.96 eV.", "Within 0.3 eV of the k-mesh's band edges, the valence band is 99% F p, and the conduction band almost wholly of other orbitals than Y d and F p. Here d is counted on the 2+ ions' orbitals, and the other orbitals are all the rest, such as s bands and the other cations' empty shells."]}, "run_times": {"this_calculation": ["PBEsol+U+V self-consistent Hubbard parameters by DFPT with ground states and bands (12 atoms, 3×3×3 k-mesh, 9-point q-mesh): 2.6 min on 4 vCPUs (AMD EPYC)."]}}